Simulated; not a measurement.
{"formula": "Ba2GaSe4", "space_group": "P2_1/c", "property": "relaxed structure and ground state", "method": {"name": "r²SCAN+rVV10", "program": "dft", "in_general": "The crystal is relaxed with density functional theory in a plane-wave PAW code, using r²SCAN+rVV10, with spin. That is r²SCAN, a meta-GGA functional, with the nonlocal rVV10 term for dispersion forces. DFT starts from a learned potential's guess (PET-MAD or PET-OMat) where that lies near the starting structure, and from the starting structure too where the guess goes far. A few collinear magnetic orders are tried wherever a moment survives, and the relaxation keeps the starting symmetry unless such an order lowers it. All this is at 0 K, for perfectly ordered crystals, without zero-point energy, spin–orbit coupling or a Hubbard U."}, "structure": {"cell": {"a": 13.229, "b": 6.438, "c": 20.62, "beta": 104.36}, "sites": [["Ba", "4e", 0.0264, 0.2316, 0.1873], ["Ba", "4e", 0.1188, 0.2373, 0.4621], ["Ba", "4e", 0.3534, 0.7437, 0.451], ["Ba", "4e", 0.3929, 0.2353, 0.2839], ["Ga", "4e", 0.1964, 0.6826, 0.6], ["Ga", "4e", 0.3858, 0.1767, 0.5982], ["Se", "4e", 0.0809, 0.7264, 0.1653], ["Se", "4e", 0.1092, 0.7355, 0.4823], ["Se", "4e", 0.1868, 0.049, 0.3255], ["Se", "4e", 0.1879, 0.0795, 0.8248], ["Se", "4e", 0.2289, 0.1893, 0.1261], ["Se", "4e", 0.3727, 0.6953, 0.1161], ["Se", "4e", 0.3844, 0.2461, 0.4852], ["Se", "4e", 0.4571, 0.7354, 0.3214]], "relaxed_in": "r²SCAN+rVV10", "starting_structure": "a calculated one from the Materials Project", "before_relaxation": {"space_group": "P2_1/c", "cell": {"a": 13.436, "b": 6.541, "c": 21.035, "beta": 104.29}, "sites": [["Ba", "4e", 0.0275, 0.2315, 0.1876], ["Ba", "4e", 0.1184, 0.2372, 0.462], ["Ba", "4e", 0.3542, 0.7432, 0.4515], ["Ba", "4e", 0.3932, 0.235, 0.2838], ["Ga", "4e", 0.1965, 0.6831, 0.5998], ["Ga", "4e", 0.3849, 0.1769, 0.5982], ["Se", "4e", 0.0793, 0.7272, 0.1644], ["Se", "4e", 0.1108, 0.735, 0.4827], ["Se", "4e", 0.1867, 0.0503, 0.3258], ["Se", "4e", 0.1879, 0.0802, 0.8251], ["Se", "4e", 0.2286, 0.1868, 0.1258], ["Se", "4e", 0.3726, 0.693, 0.1157], ["Se", "4e", 0.3837, 0.2453, 0.4857], ["Se", "4e", 0.4579, 0.7362, 0.3218]]}}, "values": {"volume_Å3_per_atom": 30.38, "density_g_per_cm3": 5.16, "formation_energy_eV_per_atom": -1.69, "cohesive_energy_eV_per_atom": 4.3, "band_gap_eV": 1.29, "least_direct_gap_eV": 1.29, "magnetic_order": "none"}, "notes_on_the_results": {"notes": ["Relaxed Ba₂GaSe₄: space group P2_1/c, 56 atoms in the primitive cell, 30.38 Å³ per atom, 5.16 g/cm³", "Neighbours: Ba1 has 9 Se at 3.24 to 3.66 Å. Ba2 has 8 Se at 3.23 to 3.49 Å. Ba3 has 8 Se at 3.28 to 3.61 Å [BaSe₈ triangular dodecahedron]. Ba4 has 8 Se (7 at 3.26 to 3.45 and 1 at 4.18 Å) and 1 Ga at 3.85 Å [1 more Se at 4.51 Å]. Ga1 and Ga2 have 4 Se at 2.35 to 2.47 Å [GaSe₄ tetrahedron, angles 100 to 126°]. Se1 and Se8 have 1 Ga at 2.35 to 2.38 Å and 4 Ba at 3.23 to 3.66 Å. Se2 has 1 Ga at 2.44 Å and 5 Ba at 3.24 to 3.51 Å. Se3 and Se4 have 1 Se at 2.39 Å and 5 Ba at 3.26 to 3.61 Å. Se5 has 2 Ga at 2.44 and 2.47 Å (114° apart) and 3 Ba (1 at 3.24, 1 at 3.37 and 1 at 3.45 Å). Se6 has 2 Ga at 2.40 and 2.44 Å (114° apart) and 2 Ba at 3.28 and 3.37 Å. Se7 has 1 Ga at 2.37 Å and 5 Ba (4 at 3.28 to 3.43 and 1 at 4.18 Å).", "Formation energy: −1.690 eV per atom, from bcc Ba (space group Im-3m), α-Ga (space group Cmce) and trigonal Se (space group P3_121).", "Magnetism: no moments survive from a start with parallel spins.", "Band gap (r²SCAN+rVV10): 1.29 eV, direct, at the zone-boundary point k = (0, 0.5, 0). Here k is in the reciprocal axes of the conventional cell."]}, "run_times": {"this_calculation": ["The learned potential PET-MAD, first guess at the structure, which DFT may not use (56 atoms): 14 s on 4 vCPUs (AMD EPYC).", "r²SCAN+rVV10 single point, 2 runs (56 atoms): 30 s (24 k-points) and 55 s (8 k-points, spin-polarised) on 16 vCPUs.", "r²SCAN+rVV10 relaxation (56 atoms, 8 k-points, 7 steps): 72 s on 16 vCPUs (Intel Xeon).", "r²SCAN+rVV10 single point with band energies, 2 runs (56 atoms, 8 k-points): 65 s (bands at 33 k-points) and 77 s (bands at 34 k-points) on 16 vCPUs (AMD EPYC).", "Together these used 81 vCPU-minutes."]}}